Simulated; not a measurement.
{"formula": "Ra3TeSe2", "space_group": "P-3m1", "property": "relaxed structure and formation energy", "method": {"name": "r²SCAN+rVV10", "program": "dft", "known_error": "On compounds with a large volume per atom in our tests, it missed measured formation enthalpies by 0.06 eV per atom and volumes by 1.7% on average."}, "notes": ["A learned potential took the relaxation's first steps, and DFT finished it. No distortion of lower symmetry was looked for, except any that an order of spins or orbitals brings, so the crystal may be unstable against one.", "The values with spin–orbit coupling rest on a further run, with no atom moved. All the others leave it out.", "The hull is built from a list of measured and predicted phases of these elements, in the same method. Most of those were relaxed by a learned potential and then loosely by DFT, which in a few left the potential's cell as it was.", "A label such as Ra1 counts that element's sites, in the structure's order.", "The formation energy is relative to bcc Ra, trigonal Te and trigonal Se.", "Our list of phases has no other structure of this formula, so none was compared.", "Nearly all the compounds of Ra from which the hull is built are copies of like elements' compounds, so a missing competing phase is likelier than usual.", "Radium has no stable isotope, so this crystal is radioactive.", "The gap in r²SCAN+rVV10 is typically 20 to 30% too narrow, by our tests.", "With spin–orbit coupling a gap in r²SCAN+rVV10 is usually too narrow, so it needn't be nearer the real one than the gap without."], "structure": {"cell": {"a": 4.903, "c": 12.037}, "sites": [["Ra", "1a", 0, 0, 0], ["Ra", "2d", "1/3", "2/3", 0.3201], ["Te", "1b", 0, 0, 0.5], ["Se", "2d", "1/3", "2/3", 0.8399]], "relaxed_in": "r²SCAN+rVV10", "before_relaxation": {"source": "a guess, made by putting other elements into another crystal's structure, with its cell estimated from like compounds, by learned potentials and a fit to DFT's volumes", "space_group": "P-3m1", "cell": {"a": 4.963, "c": 12.183}, "sites": [["Ra", "1a", 0, 0, 0], ["Ra", "2d", "1/3", "2/3", 0.3224], ["Te", "1b", 0, 0, 0.5], ["Se", "2d", "1/3", "2/3", 0.8392]]}}, "values": {"formation_energy_eV_per_atom": -2.156, "energy_above_hull_meV_per_atom": 10, "cohesive_energy_eV_per_atom": 4.31, "band_gap_eV": 2.22, "gap_is_direct": false, "least_direct_gap_eV": 2.39, "density_g_per_cm3": 6.39, "volume_Å3_per_atom": 41.76, "magnetic_order": "none", "formation_energy_with_spin_orbit_eV_per_atom": -2.155, "band_gap_with_spin_orbit_eV": 1.98, "least_direct_gap_with_spin_orbit_eV": 2.15, "dimensions_of_bonding": 3, "is_polar": false, "nearest_neighbours_Å": {"Ra–Se": 3.42, "Ra–Te": 3.56}, "neighbours": {"Ra1": "6 Se at 3.42 Å [RaSe₆ octahedron]", "Ra2": "3 Se at 3.42 Å and 3 Te at 3.56 Å [RaSe₃Te₃ octahedron]", "Te": "6 Ra at 3.56 Å", "Se": "6 Ra at 3.42 Å"}, "lowest_mixture_of_other_formulas": [{"formula": "RaSe", "space_group": "Fm-3m", "share_of_atoms": 0.667, "formation_energy_eV_per_atom": -2.251, "structure_is_by_analogy": true}, {"formula": "RaTe", "space_group": "Fm-3m", "share_of_atoms": 0.333, "formation_energy_eV_per_atom": -1.994, "structure_is_by_analogy": true}], "energy_above_that_mixture_meV_per_atom": 10}, "notes_on_the_results": {"notes": ["Through its 6 Se, Ra1 shares edges with 12 Ra, and corners with 6 Ra (Ra–Se–Ra 180°). Through its 3 Te and 3 Se, Ra2 shares edges with 12 Ra, and corners with 6 Ra (Ra–Se/Te–Ra 180°).", "The relaxed crystal is itself among the listed phases, one built by analogy with a form of Ba₃TeSe₂.", "No moments survive from a start with parallel spins.", "The band gap is indirect, from Γ to M. The least direct gap lies at M."]}, "run_times": {"relaxation_and_ground_state": ["The learned potential PET-MAD, first guess at the structure, which DFT may not use (6 atoms): 10 s on 4 vCPUs (AMD EPYC).", "r²SCAN+rVV10 single point, 2 runs (6 atoms): 30 s (36 k-points) and 65 s (50 k-points, spin-polarised) on 4 vCPUs (Intel Xeon).", "r²SCAN+rVV10 relaxation (6 atoms, 50 k-points, 8 steps): 1.9 min on 4 vCPUs (Intel Xeon).", "r²SCAN+rVV10 relaxation (6 atoms, 144 k-points, 3 steps): 10 s on 16 vCPUs (AMD EPYC).", "r²SCAN+rVV10 single point with band energies, 2 runs (6 atoms, 50 k-points): 27 s (bands at 20 k-points) and 80 s (bands at 51 k-points) on 4 vCPUs (Intel Xeon).", "r²SCAN+rVV10+SOC single point with band energies (6 atoms, 36 k-points, bands at 9 k-points): 2.5 min on 4 vCPUs (Intel Xeon).", "r²SCAN+rVV10+SOC single point with band energies (6 atoms, 36 k-points, with a search for the band edges over many further k-points): 4.9 min on 16 vCPUs (Intel Xeon).", "Together these used 1.9 vCPU-hours."]}}